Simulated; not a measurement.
{"formula": "Ta4CN", "space_group": "C2/m", "property": "orbital make-up of the electronic states", "method": {"name": "r²SCAN, with Löwdin's projections of the states", "program": "our DFT code", "known_error": "In our tests on 61 crystals, our DFT code and VASP agreed within 0.05 eV on a centre and 1 point on a share nine times in ten, but another choice of orbitals often changes a share by 10 to 60% of itself, and typically moves a centre by 0.1 eV, or by 0.3 for an early metal's d and 0.7 for a metal's p."}, "notes": ["Our DFT code projects the states on free atoms' orbitals, made orthogonal by Löwdin's method, and our own script averages over energy, so counts and shares are approximate.", "A shell's centre is the mean energy of the middle 80% of its filled states, over all its element's atoms, and its marks are the means around their 10% and 90% points. Its count includes its share of the bonds, so a formally empty shell has one too.", "What a shell has below the lowest energy that is counted, as in the 2s bands of N, O and F, is left out, so its count can be short.", "Energies are from the Fermi level, and states are counted down to −12 eV. A shell may have gaps between its marks, so its centre is a mean and needn't be a level. Weight in a distant band can pull a mark far out, and the centre too.", "Densities of states are of both spins, and are converged to about 5%, except beside narrow peaks and in dips. Those at the Fermi level are averaged over about 0.1 eV, so beside a steep edge they take in its tail.", "The rest of the states lies in shells that aren't named, such as most elements' outer s, or in no orbital, as between the atoms. Most metals' empty p shells aren't projected on, so their neighbours' counts and shares take in part of that weight.", "These states are calculated without spin–orbit coupling, which would split Ta 5d."], "values": {"filled_shells": {"Ta 5d": {"electrons_per_atom": 3.6, "centre_eV": -3.24, "lower_mark_eV": -6.9, "upper_mark_eV": -0.9}, "C 2p": {"electrons_per_atom": 3.3, "centre_eV": -5.34, "lower_mark_eV": -7.2, "upper_mark_eV": -2.8}, "N 2p": {"electrons_per_atom": 4.1, "centre_eV": -6.95, "lower_mark_eV": -8.1, "upper_mark_eV": -4.2}}, "states_at_the_fermi_level_per_eV_per_atom": 0.38, "mean_states_per_eV_per_atom_in_ranges_from_the_fermi_level": {"−1.5 to 0 eV": 0.34, "−0.3 to 0 eV": 0.37, "0 to 0.3 eV": 0.4, "0 to 1.5 eV": 0.47}, "shares_at_the_fermi_level_percent": {"Ta 5d": 92, "N 2p": 3, "C 2p": 3, "the rest": 3}, "states_at_the_fermi_level_per_eV_per_atom_of_its_element": {"Ta 5d": 0.52, "C 2p": 0.06, "N 2p": 0.069}}, "structure": {"cell": {"a": 11.169, "b": 3.1, "c": 5.368, "beta": 118.79}, "sites": [["Ta", "4i", 0.1279, 0, 0.797], ["Ta", "4i", 0.3736, 0, 0.706], ["C", "2a", 0, 0, 0], ["N", "2d", 0, 0.5, 0.5]], "relaxed_in": "r²SCAN", "starting_structure": "a calculated one from the Alexandria database"}, "ground_state": {"method": "r²SCAN", "program": "our DFT code", "energy_above_hull_meV_per_atom": 47, "magnetic_order": "none"}, "notes_on_the_results": {"notes": ["Within 1.5 eV of the Fermi level the density of states, per eV and atom and averaged over about 0.1 eV, is highest (0.84) at the lower end of that range. Within 1.5 eV of the Fermi level it is lowest (0.16) at −0.80 eV."]}, "run_times": {"this_property": ["Our DFT code, r²SCAN single point with density of states (6 atoms, 1,152 k-points, 6,776-point k-mesh for the density of states): 29 s on 16 vCPUs (AMD EPYC)."]}}